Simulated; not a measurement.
{"formula": "Co12Pt17", "space_group": "I-43m", "property": "electric field gradients and quadrupole couplings", "method": {"name": "r²SCAN", "program": "dft", "known_error": "In our tests on 74 crystals, none a known magnet or with a U, 83 quadrupole couplings lay typically 10% from the measured ones, but small ones can be far off, and in four salts with nearly degenerate d orbitals Fe's Mössbauer splittings were mostly 1.6 to 3 times too large."}, "notes": ["Spin–orbit coupling is left out, which can move the gradients at and beside Pt. In our tests it moved some heavy elements' by next to nothing, and Bi's in Bi₂Se₃ by over half.", "The gradients are those of the magnetic state, whose order, uneven filling of the orbitals or slight distortion can give a site a gradient or an asymmetry that the structure's symmetry forbids.", "The remaining notes are on the crystal's structure and ground state.", "r²SCAN puts the magnetic metals Cr, Fe and Co too low in energy beside many of their compounds, so one that has been made can seem unstable, most of all where that element is among its competing phases.", "r²SCAN can give a metal moments that are too large, or that the real one lacks, and can choose the wrong order."], "caution": "Some of these results are doubtful; see the notes after them.", "structure": {"cell": {"a": 9.268}, "sites": [["Co", "24g", 0.0891, 0.0891, 0.2731], ["Pt", "2a", 0, 0, 0], ["Pt", "8c", 0.331, 0.331, 0.331], ["Pt", "24g", 0.1467, 0.1467, 0.5363]], "relaxed_in": "r²SCAN", "starting_structure": "a calculated one from the Alexandria database"}, "values": {"sites": null}, "ground_state": {"method": "r²SCAN", "program": "dft", "energy_above_hull_meV_per_atom": 67, "magnetic_order": "ferromagnetic"}, "notes_on_the_results": {"notes": ["The gradients are for atoms at rest. Vzz is the tensor's principal value of largest size, in 10²¹ V/m², and η its asymmetry. A site's number counts its element's sites in the structure's order. None is given as a value, since a gradient at Pt didn't settle.", "Pt1 has no gradient.", "The gradient at Pt2 didn't settle, since its Vzz of about +0.29 changes by 0.26 on a coarser mesh of k-points.", "At Pt3, Vzz = +10.1 at 68° to its shortest bond (to Co) and η = 0.91.", "By Löwdin's projections, Pt3's d orbitals hold 9.03 electrons, and dxy + dx²−y² − (dxz + dyz)/2 − dz² is −0.04, with z along the axis of Vzz. These counts move charge from anions to cations, so they compare only between sites with like neighbours, and to about 0.03 electron. A positive imbalance makes Vzz more positive, but uneven p orbitals, which aren't counted, often outweigh it.", "Vzz at other sites: Co −1.53 (with η = 0.97, so of unsure sign).", "At another element's site that isn't called unsure, a coarser mesh of k-points may change the gradient by up to a quarter, or by 0.04 × 10²¹ V/m² where it is small."]}, "run_times": {"this_property": ["r²SCAN single point with electric field gradients, 2 runs (29 atoms, spin-polarised, 800 eV cutoff): 3.2 min (5×5×5 k-mesh) and 3.9 min (7×7×7 k-mesh) on 16 vCPUs.", "r²SCAN single point (29 atoms, 6×6×6 k-mesh, spin-polarised): 89 s on 16 vCPUs (AMD EPYC).", "Together these used 2.3 vCPU-hours."]}}